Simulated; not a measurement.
{"formula": "Y7P3", "space_group": "P6_3mc", "property": "relaxed structure and formation energy", "method": {"name": "r²SCAN+rVV10", "program": "dft", "known_error": "On compounds with a large volume per atom in our tests, it missed measured formation enthalpies by 0.06 eV per atom and volumes by 1.7% on average. Its competing phases and elements may have used any of our builds. Put on one zero, their energies agreed within 0.13 meV per atom in nine of ten, but about one magnetic run in fifty ended in another state."}, "notes": ["A learned potential took the relaxation's first steps, and DFT finished it. No distortion of lower symmetry was looked for, except any that an order of spins or orbitals brings, so the crystal may be unstable against one.", "The hull is built from a list of measured and predicted phases of these elements, in the same method. Most of those were relaxed by a learned potential and then loosely by DFT, which in a few left the potential's cell as it was.", "In our tests the cohesive energies of 22 transition metals missed by 0.4 eV per atom on average, and a compound carries its elements' errors in proportion.", "The states at the Fermi level are averaged over about 0.1 eV.", "A label such as Y1 counts that element's sites, in the structure's order.", "Our list of phases has no other structure of this formula, so none was compared."], "caution": "Some of these results are doubtful; see the notes after them.", "values": {"formation_energy_eV_per_atom": -1.055, "energy_above_hull_meV_per_atom": 79, "cohesive_energy_eV_per_atom": 5.16, "band_gap_eV": 0.0, "states_at_fermi_level_per_eV_per_atom": 0.68, "unenhanced_sommerfeld_coefficient_mJ_per_K2_per_mol_of_atoms": 1.6, "density_g_per_cm3": 4.72, "volume_Å3_per_atom": 25.16, "magnetic_order": "ferromagnetic", "kind_of_order_is_decided_in_this_method": false, "net_moment_μB_per_formula_unit": 1.11, "dimensions_of_bonding": 3, "is_polar": true, "nearest_neighbours_Å": {"Y–P": 2.84}, "neighbours": {"Y1": "3 P at 2.84 Å and 9 Y (3 at 3.42, 3 at 3.55 and 3 at 3.64 Å)", "Y2": "3 P (1 at 2.84 and 2 at 2.85 Å) and 11 Y at 3.49 to 3.76 Å", "Y3": "4 P (2 at 2.92 and 2 at 3.28 Å, the nearest two 88° apart) and 10 Y at 3.42 to 3.69 Å", "P": "8 Y (6 at 2.84 to 2.92 and 2 at 3.28 Å)"}, "lowest_mixture_of_other_formulas": [{"formula": "Y6P5", "space_group": "C2/m", "share_of_atoms": 0.66, "formation_energy_eV_per_atom": -1.718, "structure_is_from": "Alexandria"}, {"formula": "Y", "share_of_atoms": 0.34}], "energy_above_that_mixture_meV_per_atom": 79}, "structure": {"cell": {"a": 9.574, "c": 6.34}, "sites": [["Y", "2b", "1/3", "2/3", 0], ["Y", "6c", 0.1215, 0.8785, 0.1531], ["Y", "6c", 0.4613, 0.5387, 0.4497], ["P", "6c", 0.1922, 0.8078, 0.7456]], "relaxed_in": "r²SCAN+rVV10", "before_relaxation": {"source": "a guess, made by putting other elements into another crystal's structure, and relaxing or resizing it with learned potentials", "space_group": "P6_3mc", "cell": {"a": 9.621, "c": 6.391}, "sites": [["Y", "2b", "1/3", "2/3", 0], ["Y", "6c", 0.122, 0.878, 0.165], ["Y", "6c", 0.4595, 0.5405, 0.4596], ["P", "6c", 0.1921, 0.8079, 0.7553]]}}, "notes_on_the_results": {"notes": ["Through its 3 P, Y1 shares edges with 6 Y, and corners with 9 Y (Y–P–Y 80 to 138°). Through its 3 P, Y2 shares edges with 2 Y, and corners with 17 Y (Y–P–Y 71 to 141°). Through its 4 P, Y3 shares edges with 6 Y, and corners with 16 Y (Y–P–Y 71 to 141°).", "The formation energy is relative to hcp Y (ferromagnetic in r²SCAN+rVV10, unlike the real metal; the moments lower that metal by about 40 meV per Y atom) and black P (measured enthalpies usually start from red P or else from white P, which lies higher).", "The relaxed crystal is itself among the listed phases, one built by analogy with a form of Sc₇P₃.", "The magnetic order is undecided, since a rougher run with opposed spins, which are slight within the atomic spheres, ended near or below parallel spins and wasn't followed up. DFT often gives a metal weak moments that the real one lacks, so this one's may not be real."]}, "run_times": {"relaxation_and_ground_state": ["The learned potential PET-MAD, first guess at the structure, which DFT may not use (20 atoms): 11 s on 4 vCPUs (Intel Xeon).", "r²SCAN+rVV10 single point, 2 runs (20 atoms): 12 s (96 k-points, light settings) and 33 s (36 k-points, spin-polarised) on 4 vCPUs (AMD EPYC).", "r²SCAN+rVV10 single point, 9 runs: from 14 s (20 atoms, 216 k-points) to 2.3 min (40 atoms, 48 k-points, spin-polarised, light settings) on 16 vCPUs (AMD EPYC), summing to 6.4 min.", "r²SCAN+rVV10 relaxation, 2 runs (20 atoms, 96 k-points): 16 s (5 steps) and 55 s (spin-polarised, 6 steps) on 16 vCPUs (AMD EPYC).", "r²SCAN+rVV10 single point with band energies (20 atoms, 216 k-points, bands at 72 k-points, spin-polarised): 1.8 min on 16 vCPUs (AMD EPYC).", "Together these used 2.6 vCPU-hours."]}}